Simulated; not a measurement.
{"formula": "Ca3Pd7P2", "space_group": "Cmmm", "property": "Bader charges", "method": {"name": "r²SCAN, with Bader's analysis of the density", "program": "our DFT code", "known_error": "In our tests on over 100 crystals, our DFT code's and VASP's mean charges of an element differed by 0.01 e in the median, and by about 0.3 e at most, in perchlorates, where our DFT code's match a calculation with all the electrons."}, "notes": ["Sites are numbered by element in the order of the structure's list, and are given only where an element's atoms differ by 0.05 e or more.", "A Bader charge is not an oxidation state: in a salt it's usually smaller, and in an alloy it also counts how the atoms share the space.", "Our own script averages the atoms' charges, and gives any maximum of the density on a bond between two like atoms of a non-metal or metalloid to those atoms.", "Electrons between the atoms, as in an electride, count as an atom's unless the density has a maximum there."], "structure": {"cell": {"a": 4.105, "b": 25.729, "c": 4.075}, "sites": [["Ca", "2a", 0, 0, 0], ["Ca", "4i", 0, 0.18, 0], ["Pd", "2c", 0.5, 0, 0.5], ["Pd", "4i", 0, 0.4173, 0], ["Pd", "4j", 0, 0.0826, 0.5], ["Pd", "4j", 0, 0.2825, 0.5], ["P", "4j", 0, 0.3717, 0.5]], "relaxed_in": "r²SCAN", "starting_structure": "a calculated one from the Alexandria database"}, "values": {"mean_charges_e": {"Ca": 1.41, "Pd": -0.53, "P": -0.27}, "charges_of_unlike_sites_e": {"Ca1": 1.34, "Ca2": 1.45, "Pd1": -0.54, "Pd2": -0.38, "Pd3": -0.37, "Pd4": -0.83}, "mean_basin_volumes_Å3": {"Ca": 12.8, "Pd": 20.6, "P": 16.2}}, "ground_state": {"method": "r²SCAN", "program": "our DFT code", "energy_above_hull_meV_per_atom": 50, "magnetic_order": "none"}, "run_times": {"this_property": ["Our DFT code, r²SCAN single point with Bader charges (12 atoms, 384 k-points): 49 s on 4 vCPUs (AMD EPYC)."]}}